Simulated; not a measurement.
{"formula": "BaAgInP2", "space_group": "C2/m", "property": "Bader charges", "method": {"name": "r²SCAN+rVV10, with Bader's analysis of the density", "program": "our DFT code", "known_error": "In our tests on over 100 crystals, our DFT code's and VASP's mean charges of an element differed by 0.01 e in the median, and by about 0.3 e at most, in perchlorates, where our DFT code's match a calculation with all the electrons."}, "notes": ["Sites are numbered by element in the order of the structure's list, and are given only where an element's atoms differ by 0.05 e or more.", "A Bader charge is not an oxidation state: in a salt it's usually smaller, and in an alloy it also counts how the atoms share the space.", "Our own script averages the atoms' charges, and gives any maximum of the density on a bond between two like atoms of a non-metal or metalloid to those atoms."], "caution": "The crystal's structure or ground state is in some doubt; see the notes after the results.", "values": {"mean_charges_e": {"Ba": 1.37, "Ag": 0.06, "In": 0.83, "P": -1.13}, "charges_of_unlike_sites_e": {"P1": -1.23, "P2": -1.02}, "mean_basin_volumes_Å3": {"Ba": 29.7, "Ag": 19.7, "In": 20.9, "P": 30.2}}, "structure": {"cell": {"a": 13.183, "b": 4.313, "c": 9.307, "beta": 98.81}, "sites": [["Ba", "4i", 0.1623, 0, 0.1828], ["Ag", "4i", 0.163, 0, 0.5649], ["In", "4i", 0.4433, 0, 0.3094], ["P", "4i", 0.1253, 0, 0.8356], ["P", "4i", 0.3697, 0, 0.5804]], "relaxed_in": "r²SCAN+rVV10", "starting_structure": "a calculated one from the Alexandria database"}, "ground_state": {"method": "r²SCAN+rVV10", "program": "our DFT code", "energy_above_hull_meV_per_atom": 99, "magnetic_order": "none"}, "notes_on_the_results": {"notes": ["The remaining notes are on the crystal's structure and ground state.", "In r²SCAN+rVV10, a gap as narrow as this crystal's is often half the real one, or less."]}, "run_times": {"this_property": ["Our DFT code, r²SCAN+rVV10 single point with Bader charges (10 atoms, 162 k-points): 11 s on 16 vCPUs (AMD EPYC)."]}}